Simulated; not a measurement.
{"formula": "LiAgBa2Br6", "space_group": "P2_1/c", "property": "relaxed structure and formation energy", "method": {"name": "r²SCAN+rVV10", "program": "dft"}, "notes": ["A learned potential took the relaxation's first steps, and DFT finished it. No distortion of lower symmetry was looked for, except any that an order of spins or orbitals brings, so the crystal may be unstable against one.", "The hull is built from a list of measured and predicted phases of these elements, in the same method. Most of those were relaxed by a learned potential and then loosely by DFT, which in a few left the potential's cell as it was.", "In our tests the cohesive energies of 22 transition metals missed by 0.4 eV per atom on average, and a compound carries its elements' errors in proportion.", "A label such as Br1 counts that element's sites, in the structure's order.", "Our list of phases has no other structure of this formula, so none was compared.", "r²SCAN+rVV10 puts Cu's and Ag's filled d levels too high, so such a compound's gap is typically 1 to 2 eV too narrow, and can close."], "values": {"formation_energy_eV_per_atom": -1.957, "energy_above_hull_meV_per_atom": 11, "cohesive_energy_eV_per_atom": 3.77, "band_gap_eV": 3.72, "gap_is_direct": true, "least_direct_gap_eV": 3.72, "density_g_per_cm3": 4.88, "volume_Å3_per_atom": 29.56, "magnetic_order": "none", "dimensions_of_bonding": 3, "is_polar": false, "nearest_neighbours_Å": {"Li–Br": 2.61, "Ag–Br": 2.75, "Ba–Br": 3.23}, "neighbours": {"Li": "6 Br (2 at 2.61, 2 at 2.75 and 2 at 2.85 Å) [LiBr₆ octahedron, angles 84 to 96°]", "Ag": "6 Br (2 at 2.75, 2 at 2.88 and 2 at 2.98 Å) [AgBr₆ octahedron, angles 83 to 97°]", "Ba": "8 Br at 3.23 to 3.50 Å [1 more Br at 4.06 Å]", "Br1": "1 Li at 2.61 Å, 1 Ag at 2.75 Å and 2 Ba at 3.23 and 3.25 Å", "Br2": "1 Li at 2.85 Å, 1 Ag at 2.88 Å and 3 Ba (1 at 3.27, 1 at 3.35 and 1 at 3.50 Å)", "Br3": "1 Li at 2.75 Å, 1 Ag at 2.98 Å and 3 Ba (1 at 3.25, 1 at 3.33 and 1 at 3.48 Å)"}, "lowest_mixture_of_other_formulas": [{"formula": "BaBr2", "space_group": "Pnma", "share_of_atoms": 0.6, "formation_energy_eV_per_atom": -2.556, "structure_is_from": "the Materials Project"}, {"formula": "AgBr", "space_group": "Fm-3m", "share_of_atoms": 0.2, "formation_energy_eV_per_atom": -0.436, "structure_is_from": "the Materials Project"}, {"formula": "LiBr", "space_group": "Fm-3m", "share_of_atoms": 0.2, "formation_energy_eV_per_atom": -1.736, "structure_is_from": "the Materials Project"}], "energy_above_that_mixture_meV_per_atom": 11}, "structure": {"cell": {"a": 6.992, "b": 8.223, "c": 12.356, "beta": 123.69}, "sites": [["Li", "2a", 0, 0, 0], ["Ag", "2d", 0.5, 0, 0.5], ["Ba", "4e", 0.2953, 0.1091, 0.7491], ["Br", "4e", 0.1375, 0.0201, 0.244], ["Br", "4e", 0.214, 0.6884, 0.0527], ["Br", "4e", 0.3767, 0.1747, 0.0503]], "relaxed_in": "r²SCAN+rVV10", "before_relaxation": {"source": "a calculated one from the Alexandria database", "space_group": "P2_1/c", "cell": {"a": 7.274, "b": 8.321, "c": 12.608, "beta": 124.48}, "sites": [["Li", "2a", 0, 0, 0], ["Ag", "2d", 0.5, 0, 0.5], ["Ba", "4e", 0.2886, 0.1077, 0.7499], ["Br", "4e", 0.1342, 0.0224, 0.245], ["Br", "4e", 0.225, 0.6873, 0.0549], ["Br", "4e", 0.3667, 0.1721, 0.052]]}}, "notes_on_the_results": {"notes": ["Through its 6 Br, Li shares faces with 2 Ba, edges with 4 Ba, and corners with 6 Ag and 2 Ba. Through its 6 Br, Ag shares faces with 2 Ba, edges with 4 Ba, and corners with 6 Li and 2 Ba. Through its 8 Br, Ba shares faces with 1 Li and 1 Ag, edges with 2 Li, 2 Ag and 4 Ba, and corners with 1 Li, 1 Ag and 6 Ba.", "The formation energy is relative to bcc Li, fcc Ag, bcc Ba and solid Br₂.", "No moments survive from a start with parallel spins.", "The band gap is direct, at Γ."], "on_the_method": {"known_error": "On compounds with a large volume per atom in our tests, it missed measured formation enthalpies by 0.06 eV per atom and volumes by 1.7% on average. Its competing phases and elements may have used any of our builds. Put on one zero, their energies agreed within 0.13 meV per atom in nine of ten, but about one magnetic run in fifty ended in another state."}}, "run_times": {"relaxation_and_ground_state": ["The learned potential PET-MAD, first guess at the structure, which DFT may not use (20 atoms): 12 s on 4 vCPUs (AMD EPYC).", "r²SCAN+rVV10 single point, 2 runs (20 atoms): 15 s (72 k-points) and 20 s (24 k-points, spin-polarised) on 16 vCPUs (Intel Xeon).", "r²SCAN+rVV10 relaxation (20 atoms, 24 k-points, 5 steps): 18 s on 16 vCPUs (Intel Xeon).", "r²SCAN+rVV10 single point with band energies, 2 runs (20 atoms, 24 k-points): 23 s (bands at 53 k-points) and 47 s (bands at 20 k-points) on 16 vCPUs (Intel Xeon).", "Together these used 34 vCPU-minutes."]}}